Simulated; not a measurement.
{"formula": "BaY2CuO5", "space_group": "Pnma", "property": "relaxed structure and ground state", "method": {"name": "HSEsol", "program": "dft", "in_general": "The crystal is relaxed with density functional theory in a plane-wave PAW code, using HSEsol, a hybrid of PBEsol with a quarter of exact exchange at short range, with spin. DFT starts from a learned potential's guess (PET-MAD or PET-OMat) where that lies near the starting structure, and from the starting structure too where the guess goes far. A few collinear magnetic orders are tried wherever a moment survives, and the relaxation keeps the starting symmetry unless such an order lowers it. All this is at 0 K, for perfectly ordered crystals, without zero-point energy, spin–orbit coupling, a Hubbard U or long-range dispersion forces. Here r²SCAN relaxes each crystal first and searches its magnetic orders. HSEsol then relaxes it again on a coarser k-mesh, and its energy is corrected to the usual mesh by the change that r²SCAN shows between the two. In HSE06, where we tested it, that leaves an error of about 2 meV per atom in an insulator, and up to 20 in a metal. Where both functionals give a crystal no moments and a gap of over 0.15 eV, and r²SCAN shows that the coarser mesh displaces its structure, that is corrected in the same way.", "caveats": ["HSEsol keeps HSE06's screening length, which HSE06's authors chose partly by its agreement with 13 solids' measured band gaps, and this crystal may have been among them."]}, "structure": {"cell": {"a": 12.033, "b": 5.599, "c": 7.072}, "sites": [["Ba", "4c", 0.0953, 0.25, 0.069], ["Y", "4c", 0.2118, 0.25, 0.6156], ["Y", "4c", 0.426, 0.25, 0.8961], ["Cu", "4c", 0.3399, 0.25, 0.2859], ["O", "4c", 0.4001, 0.25, 0.5803], ["O", "8d", 0.0676, 0.5075, 0.6651], ["O", "8d", 0.2277, 0.0048, 0.3552]], "relaxed_in": "HSEsol", "starting_structure": "a measured one from the Crystallography Open Database", "before_relaxation": {"space_group": "Pnma", "cell": {"a": 12.179, "b": 5.659, "c": 7.132}, "sites": [["Ba", "4c", 0.0952, 0.25, 0.0698], ["Y", "4c", 0.2118, 0.25, 0.6163], ["Y", "4c", 0.4261, 0.25, 0.8958], ["Cu", "4c", 0.3406, 0.25, 0.2873], ["O", "4c", 0.3996, 0.25, 0.5801], ["O", "8d", 0.0675, 0.5072, 0.6655], ["O", "8d", 0.2276, 0.0044, 0.3562]]}}, "values": {"volume_Å3_per_atom": 13.23, "density_g_per_cm3": 6.4, "formation_energy_eV_per_atom": -2.931, "band_gap_eV": 3.71, "least_direct_gap_eV": 3.71, "magnetic_order": "antiferromagnetic", "net_spin_moment_μB_per_formula_unit": 0.0, "largest_atomic_spin_moment_μB": 0.7}, "measured": ["Measured at 293 K: a = 12.179 Å, b = 5.659 Å and c = 7.132 Å (Hsu et al., Acta Crystallographica B, 1996; COD 2101545). The relaxed volume is 3.1% smaller. In the measured cell, the relaxed fractional coordinates put every atom within 0.02 Å of its measured place."], "notes_on_the_results": {"notes": ["Relaxed BaY₂CuO₅: space group Pnma, 36 atoms in the primitive cell, 13.23 Å³ per atom, 6.40 g/cm³", "Neighbours: Ba has 11 O at 2.58 to 3.22 Å. Y1 has 7 O (3 at 2.28, 2 at 2.30 and 2 at 2.33 Å). Y2 has 7 O at 2.25 to 2.35 Å and 1 Cu at 2.94 Å. Cu has 5 O (2 at 1.95, 2 at 1.99 and 1 at 2.20 Å) and 2 Y at 2.79 and 2.94 Å [CuO₅ square pyramid]. O1 has 1 Cu at 2.20 Å, 2 Y at 2.25 and 2.28 Å and 3 Ba (1 at 2.58 and 2 at 2.80 Å). O2 and O3 have 1 Cu at 1.95 to 1.99 Å, 3 Y at 2.27 to 2.35 Å and 2 Ba at 2.92 to 3.22 Å. The shortest Ba–Cu distance is 3.24 Å, Y–Y 3.25 Å, Ba–Y 3.50 Å and Ba–Ba 3.75 Å.", "Formation energy: −2.931 eV per atom, from bcc Ba (space group Im-3m), hcp Y (space group P6_3/mmc, ferromagnetic in the lowest state that our search found in HSEsol, unlike the real metal), fcc Cu (space group Fm-3m) and O₂ molecules.", "Magnetism: antiferromagnetic, with no net moment. Spins are opposed in half of the Cu–Cu pairs at 5.00 Å and in all at 5.60 Å. The spins form alternating (011) layers, 4.4 Å apart. The moments within atomic spheres, whose radii are about 0.4 of each atom's shortest bond and so grow with it, are Cu ±0.70, O2 ±0.07, O3 ±0.08 μB. r²SCAN searched the magnetic orders from 14 collinear starts, and its best with opposed spins was then relaxed in HSEsol, as were parallel spins. In HSEsol it lies 7.4 meV per Cu below them. The hybrid's coarser k-mesh shifts r²SCAN's own difference between the two by 8 meV per Cu, and may shift the hybrid's by much of that. So that difference isn't given as the energy between orders. In r²SCAN itself, the best order with opposed spins lies 8.9 meV per Cu below parallel spins.", "r²SCAN had relaxed the crystal to 13.68 Å³ per atom.", "Band gap (HSEsol): 3.71 eV, direct. That is in the zone of the magnetic cell, which is twice as large as the crystal's primitive cell and folds its bands. On this structure r²SCAN's gap is 1.63 eV, and direct."]}, "run_times": {"this_calculation": ["The learned potential PET-MAD, first guess at the structure, which DFT may not use (36 atoms): 17 s on 4 vCPUs (AMD EPYC).", "r²SCAN single point, 18 runs (spin-polarised): from 12 s (36 atoms, 24 k-points, light settings) to 77 s (72 atoms, 48 k-points) on 16 vCPUs, summing to 8.3 min.", "r²SCAN single point, 7 runs (36 atoms): from 14 s (6 k-points, spin-polarised) to 54 s (18 k-points, spin-polarised, light settings) on 4 vCPUs, summing to 3.9 min.", "r²SCAN relaxation (36 atoms, 40 k-points, spin-polarised, 6 steps): 25 s on 16 vCPUs (AMD EPYC).", "HSEsol single point, 2 runs (72 atoms, 3 k-points, spin-polarised): 4.1 to 6.7 min each on 32 vCPUs.", "HSEsol single point, 2 runs (36 atoms, 6 k-points, spin-polarised): 3.7 to 4.1 min each on 16 vCPUs (Intel Xeon).", "PBEsol+U single point, 4 runs (spin-polarised): from 17 s (36 atoms, 6 k-points) to 45 s (72 atoms, 4 k-points) on 4 vCPUs (Intel Xeon), summing to 1.9 min.", "PBEsol+U search for the lowest filling of the orbitals, 2 runs (spin-polarised, light settings): 22 s (36 atoms, 6 k-points) and 69 s (72 atoms, 4 k-points) on 4 vCPUs (Intel Xeon).", "HSEsol relaxation (72 atoms, 3 k-points, spin-polarised, 7 steps): 24 min on 32 vCPUs (AMD EPYC).", "HSEsol relaxation (36 atoms, 6 k-points, spin-polarised, 8 steps): 30 min on 16 vCPUs (Intel Xeon).", "r²SCAN single point with band energies, 3 runs (72 atoms, 48 k-points, spin-polarised): from 80 s (bands at 23 k-points) to 2.7 min (bands at 55 k-points) on 16 vCPUs, summing to 6.6 min.", "HSEsol single point with band energies (72 atoms, 4 k-points, bands at 3 k-points, spin-polarised): 16 min on 32 vCPUs (Intel Xeon).", "Together these used 41 vCPU-hours."]}}